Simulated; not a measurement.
{"property": "XPS core-level shifts at a defect", "host": "monoclinic HfO₂", "formula": "HfO2", "space_group": "P2_1/c", "defect": "La on a site of Hf next to Sn on a site of Hf", "symbol": "La_Hf–Sn_Hf(-1)", "charge": -1, "series": ["Core-level shifts of Sn in monoclinic HfO₂", "Core-level shifts of the host's atoms around a guest on a site of Hf next to Sn on a site of Hf in monoclinic HfO₂"], "method": "Every value is calculated by DFT, and not measured, in the plane-wave PAW program VASP 6.6.1. The cell has 144 sites, on a lattice from r²SCAN in our DFT code, with one mean-value k-point, a cutoff of 410 eV and the PAW files Hf_sv_GW, La, O and Sn_d. The start is the lowest state of this charge in an earlier search of many sites, shapes and spins, in r²SCAN and HSE06. Its relaxation is in the meta-GGA r²SCAN, as a closed shell. That state's bonds, charges and core levels are used to choose at most three atoms, within 5.5 Å of the defect. On that structure, r²SCAN, the screened hybrid HSE06 and the GGA PBEsol give each one's binding energy as the difference of two total energies (ΔSCF), without and with a whole core hole. Its electron leaves the cell, the valence electrons relax, and the atoms and the other core electrons are held. The hole has no spin, and there is no spin–orbit coupling. Such an energy holds a constant of the PAW file, so only its shift is given, from a reference in the same supercell. Our own code aligns each cell with the perfect one by its far atoms' core levels, and takes out the potential of a charged defect's images, as Kumagai and Oba's point charges (Phys. Rev. B 89, 195205) in the crystal's calculated static permittivity. Bader charges are from critic2, with the smooth valence density summed in the whole density's basins, so they can differ from all-electron ones. The warm-ups start from neutral atoms' density, which in a charged cell draws a harmless warning from VASP's mixer (BRMIX).", "definitions": "A positive shift is to a higher binding energy. It's that between two peaks of one sample, with one Fermi level, in the limit of few defects. A defect that moves the Fermi level also moves all the peaks together, which isn't counted. A charged defect's own potential is counted, with no screening by free carriers or by a nearby defect of the other sign. The initial-state part is from the Kohn–Sham core level in the ground state, and the screening part is the rest, which is negative where the electrons screen the hole better than at the reference. The final state is the one that an SCF with a closed shell reached, and there are no satellites, widths or intensities. Few atoms lie beside a dilute defect, so a shift doesn't show that its peak could be seen. A small v is a vacancy.", "lab_check": "This method missed its lab check, whose mark was a mean miss of 25%. On 36 shifts of a host's atom with one or two known bonds changed, r²SCAN's mean miss was 0.63 eV, or 56% of the measured shifts' mean size (59% in HSE06 and 52% in PBEsol). Of the 34 that were measured at 0.3 eV or more, it gave 33 the right sign and 1 almost no shift, but it gave the smaller shift of Si–H in silicon the wrong sign. All are lines of O, C, Si, Ge or As, so no metal's line was checked, and none was measured at a lone defect in a bulk crystal. They are of the same bond at a surface, at an interface or in a film, where its strain, screening and charge differ. Our shift was too large in 13 of the 14 where our defect was charged (mostly O–H), and too small in 15 of the 22 where it was neutral. On 6 shifts between two forms of a guest, mostly in heavily doped or implanted samples, r²SCAN's mean miss was 2.55 eV (89%), with every sign right. Most of that miss is from two shifts in SiO₂ between forms of opposite charge, which it made about 2.5 times too large.", "known_error": "In our tests in r²SCAN, a cell about twice as large moved 35 shifts at 16 charged defects by a mean 0.02 eV (1.5% of their mean size) and at most 0.08, and 12 shifts at 6 neutral ones by a mean 0.04 eV (6%) and at most 0.15, at a deep defect in silicon. A cutoff of 600 eV with harder PAW files for the light elements moved 20 shifts by a mean 0.01 eV (0.7%). Like atoms' core levels in the perfect cells differ by up to 0.04 eV, and mostly by under 0.01, so a shift of under 0.1 eV means little. Searching 61 defects again, with three times the random moves, found a lower state at 7 of their 183 stable charges (4%).", "notes": ["La's own line isn't given, as charge that falls into its 4f shell splits that line."], "lines": [{"line": "Sn 3d", "atom": "Sn2", "which": "the defect's own Sn", "neighbours_in_r²SCAN": "6 O at 1.97 to 2.14 Å", "Bader_charge_in_r²SCAN_e": 2.55, "against": "the line of Sn_Hf(0) in the same crystal", "shift_eV": {"r²SCAN": -0.29, "HSE06": -0.31, "PBEsol": -0.26}, "agreement_between_methods": "The three methods agree on the sign. They span 0.05 eV, or 17% of their mean size.", "parts_in_r²SCAN_eV": {"initial_state": -0.33, "screening": 0.04}, "alignment_and_images_included_in_r²SCAN_eV": -0.09, "reference_sites_in_r²SCAN": [{"neighbours": "7 O at 2.04 to 2.39 Å", "Bader_charge_e": 2.56}], "shift_in_r²SCAN_in_a_cell_of_288_sites_eV": -0.29}, {"line": "O 1s", "atom": "O3", "which": "the O whose bonds the defect changes most, or one of several such, which is on or near a site of its own, 2.0 Å from the nearest part of the defect", "neighbours_in_r²SCAN": "1 Sn at 1.97 Å, 1 Hf at 2.06 Å and 1 La at 2.26 Å", "Bader_charge_in_r²SCAN_e": -1.3, "against": "the line of O on the same kind of site in the perfect crystal", "shift_eV": {"r²SCAN": -0.36, "HSE06": -0.36, "PBEsol": -0.35}, "shift_from_the_mean_line_of_all_its_sites_eV": {"r²SCAN": -0.6, "HSE06": -0.62, "PBEsol": -0.59}, "agreement_between_methods": "The three methods agree on the sign. They span 0.01 eV, or 3% of their mean size.", "parts_in_r²SCAN_eV": {"initial_state": -0.33, "screening": -0.03}, "alignment_and_images_included_in_r²SCAN_eV": -0.07, "reference_sites_in_r²SCAN": [{"share": 0.5, "neighbours": "4 Hf at 2.14 to 2.25 Å", "Bader_charge_e": -1.35, "shift_from_the_mean_eV": 0.24}, {"is_this_atom's": true, "share": 0.5, "neighbours": "3 Hf at 2.04 to 2.14 Å", "Bader_charge_e": -1.29, "shift_from_the_mean_eV": -0.24}], "shift_in_r²SCAN_in_a_cell_of_288_sites_eV": -0.4}, {"line": "O 1s", "atom": "O15", "which": "of the O at and around the defect, the one with the largest initial-state shift, which is on or near a site of its own, 2.7 Å from the nearest part of the defect", "neighbours_in_r²SCAN": "3 Hf at 2.04 to 2.16 Å", "Bader_charge_in_r²SCAN_e": -1.32, "against": "the line of O on the same kind of site in the perfect crystal", "shift_eV": {"r²SCAN": -0.89, "HSE06": -0.92, "PBEsol": -0.86}, "shift_from_the_mean_line_of_all_its_sites_eV": {"r²SCAN": -0.64, "HSE06": -0.66, "PBEsol": -0.62}, "agreement_between_methods": "The three methods agree on the sign. They span 0.06 eV, or 7% of their mean size.", "parts_in_r²SCAN_eV": {"initial_state": -0.87, "screening": -0.02}, "alignment_and_images_included_in_r²SCAN_eV": -0.06, "reference_sites_in_r²SCAN": [{"is_this_atom's": true, "share": 0.5, "neighbours": "4 Hf at 2.14 to 2.25 Å", "Bader_charge_e": -1.35, "shift_from_the_mean_eV": 0.24}, {"share": 0.5, "neighbours": "3 Hf at 2.04 to 2.14 Å", "Bader_charge_e": -1.29, "shift_from_the_mean_eV": -0.24}], "shift_in_r²SCAN_in_a_cell_of_288_sites_eV": -0.91}], "structure_in_r²SCAN": {"shape": "One La lies on a 7-fold site of Hf, with 7 O at 2.25 to 2.47 Å. One Sn lies on a 7-fold site of Hf, with 6 O at 1.97 to 2.14 Å. Those two atoms are 3.84 Å apart.", "largest_force_eV_per_Å": 0.03, "triplet_above_the_closed_shell_at_this_structure_and_k_point_eV": 4.55, "nearest_and_most_shifted_atoms": {"columns": "atom, x, y and z (Å from the defect's middle), Bader charge (e), and initial-state shift (eV; Hf 4f, O 1s and Sn 3d) from its own site in the perfect crystal, or for one of the defect's own atoms from its reference", "rows": ["La1 -1.389 1.305 0.242 +2.14 –", "Sn2 1.389 -1.305 -0.242 +2.55 -0.33", "O3 0.546 0.217 0.690 -1.30 -0.33", "O4 -0.384 -2.272 -0.446 -1.30 +0.04", "O5 2.077 -2.564 1.259 -1.34 +0.15", "O6 2.475 -2.747 -1.347 -1.34 +0.18", "O7 0.590 -0.496 -2.029 -1.31 -0.01", "O8 2.949 -0.105 -1.073 -1.35 -0.03", "O9 -0.293 3.139 -0.460 -1.28 -0.59", "O10 -2.291 -0.208 -1.264 -1.34 -0.36", "O11 -0.656 2.092 2.360 -1.30 -0.52", "O12 -2.708 -0.263 1.558 -1.34 -0.31", "O13 -3.153 2.595 1.374 -1.35 -0.45", "O14 -2.699 2.537 -1.446 -1.35 -0.42", "O15 2.779 -0.005 1.699 -1.32 -0.87", "Hf16 -1.126 -1.624 -2.351 +2.64 -0.24", "Hf17 1.043 0.953 2.551 +2.63 -0.44", "Hf18 3.222 -1.573 2.923 +2.63 -0.36"]}, "references": {"Sn_Hf(0)": "One Sn lies on a 7-fold site of Hf, with 7 O at 2.04 to 2.39 Å."}, "primitive_cell_Å": ["5.1136 0.0000 -0.0068", "0.0000 5.1816 0.0000", "-0.8647 0.0000 5.2237"], "supercell_matrix": [[-1, 2, -1], [1, 2, 1], [2, -1, -1]], "nearest_image_Å": 12.4}, "run_times": ["r²SCAN relaxation in VASP, with core levels and a triplet's single point, 2 runs (144 atoms): 1,025 to 1,504 s each on 16 vCPUs (AMD EPYC, Intel Xeon).", "r²SCAN relaxation of the perfect cell in VASP, with core levels and Bader charges (144 atoms): 341 s on 16 vCPUs (AMD EPYC).", "r²SCAN single point in VASP, and its Bader charges in critic2, 3 runs (144 atoms): 270 to 309 s each on 16 vCPUs (AMD EPYC).", "r²SCAN single points without a core hole and with each, in VASP, from a semilocal warm-up, 3 runs (144 atoms): 508 to 1,454 s each on 16 vCPUs (AMD EPYC).", "HSE06 single point without a core hole, in VASP, from a semilocal warm-up, 3 runs (144 atoms): 1,096 to 2,198 s each on 16 vCPUs (AMD EPYC, Intel Xeon).", "HSE06 single point with a core hole, in VASP, from a semilocal warm-up, 6 runs (144 atoms): 1,254 to 2,493 s each on 16 vCPUs (AMD EPYC, Intel Xeon).", "PBEsol single points without a core hole and with each, in VASP, from a semilocal warm-up, 3 runs (144 atoms): 199 to 549 s each on 16 vCPUs (AMD EPYC).", "PBEsol single point without a core hole, in VASP, from a semilocal warm-up (144 atoms): 222 s on 16 vCPUs (AMD EPYC).", "r²SCAN relaxation in VASP, with core levels and a triplet's single point, 2 runs (288 atoms): 3,131 to 4,021 s each on 32 vCPUs (AMD EPYC, Intel Xeon).", "r²SCAN relaxation of the perfect cell in VASP, with core levels (288 atoms): 740 s on 32 vCPUs (AMD EPYC).", "r²SCAN single points without a core hole and with each, in VASP, from a semilocal warm-up, 3 runs (288 atoms): 1,506 to 2,275 s each on 32 vCPUs (AMD EPYC, Intel Xeon)."]}